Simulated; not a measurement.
{"formula": "DyZn2", "space_group": "Imma", "property": "vacancy", "of": {"defect": "Dy vacancy", "charge": 0}, "method": {"name": "r²SCAN supercell, relaxed in a fixed cell", "program": "our DFT code", "known_error": "In 25 pure metals the vacancy's energy was 0.3 eV from the measured one on average and up to 1.1 eV off; no alloy or metallic compound was checked, and of magnetic compounds only two oxides, whose O vacancies were 0.3 and 0.9 eV too high."}, "notes": ["It is in a supercell of 48 atoms that repeats every 10.3 Å.", "Its cell was run without spin, so no moment was looked for.", "The 4f electrons of Dy are held in the core, so their moments are left out, and their number can't change beside a vacancy.", "In the compound the chemical potential of Dy is at most its element's, and wherever it is lower, the vacancy costs less by as much.", "The remaining notes are on the crystal's structure and ground state.", "Dy is calculated as trivalent, with its 4f electrons held in the core, so their moment and levels are left out. Its PAW file is pslibrary's, regenerated with an added f projector that was set by agreement with VASP."], "caution": "The crystal's structure or ground state is in some doubt; see the notes after the results.", "structure": {"cell": {"a": 4.422, "b": 7.06, "c": 7.497}, "sites": [["Dy", "4e", 0, 0.25, 0.0284], ["Zn", "8h", 0, 0.0433, 0.6659]], "relaxed_in": "r²SCAN", "starting_structure": "a calculated one from the Materials Project"}, "values": {"formation_energy_with_its_atom_put_in_its_element_eV": 3.05, "the_same_with_no_atom_moved_eV": 3.18, "element_as": "hcp Dy (space group P6_3/mmc; taken without spin, though weak 5d moments would lower that metal by about 20 meV per atom in r²SCAN with 4f frozen)", "change_of_net_moment_without_4f_moments_muB": null}, "ground_state": {"method": "r²SCAN", "program": "our DFT code", "energy_above_hull_meV_per_atom": 0, "magnetic_order_without_4f_moments": "none"}, "notes_on_the_results": {"notes": ["Relaxing moves the nearest atoms: 12 Zn by between 0.05 Å inwards and 0.08 Å outwards; 2 Dy by 0.07 Å inwards.", "A learned potential (PET-OMat) gave DFT its first guess. It also pushed the atoms around this vacancy to look for other minima, and the lowest that it reached in that way led DFT to the same energy as another starting structure.", "The remaining notes are on the crystal's structure and ground state.", "Learned potentials relaxed some other structures of this formula and put them higher, and DFT didn't calculate them, so one may still be lower."]}, "run_times": {"this_property": ["The learned potential PET-OMat, relaxations of a supercell with a vacancy (47 atoms, 1 defect position): 20 s on 16 vCPUs (Intel Xeon).", "Our DFT code, r²SCAN relaxation in a fixed cell, 3 runs (16 k-points): from 24 s (48 atoms, 4 steps) to 62 s (47 atoms, 8 steps) on 16 vCPUs (Intel Xeon), summing to 1.9 min.", "Our DFT code, r²SCAN single point, 3 runs: from 12 s (6 atoms, 128 k-points) to 80 s (47 atoms, 16 k-points) on 4 vCPUs (Intel Xeon), summing to 1.9 min.", "Our DFT code, r²SCAN single point (47 atoms, 192 k-points): 2.2 min on 16 vCPUs (Intel Xeon).", "Together these used 78 vCPU-minutes.", "Its runs, timed or not, include those on the perfect crystal, but not any shared ones behind its element's energy."]}}